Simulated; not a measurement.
{"material": "amorphous SiO₂/largely crystalline HfO₂ with an oxide layer of 75% Ba and 25% Sc", "family": "dipole layers between amorphous silica and largely crystalline hafnia", "design": {"dopant": "Ba", "codopant": "Sc", "share": 25}, "added_cations_1e14_per_cm2": {"Ba": 5.44, "Sc": 1.81}, "method": "Learned potentials made this structure. NEP89 quenched the two films, and PET-MAD relaxed them, and then, with every mass set to 25 u, melted the middle of the stack at 5000 K, held it at 3200 K for 4.5 ps, cooled it to 1400 K in 9 ps and then to 100 K, and relaxed it. r²SCAN at 500 eV (PAW, Γ point, dipole correction) then relaxed it for up to 12 steps, towards 0.12 eV/Å. Atoms tagged 0 stayed where the potentials put them, and those tagged 2 moved as one body. The undoped stacks' and crystalline oxides' values were calculated beforehand in the DFT code, with the same PAW files. A threshold shift is the vacuum step of a blank, which is the same stack with a layer of HfO₂, less this stack's.", "check_against_measurements": "This method missed its check: for six elements, differences between mean shifts were 0.32 V off, where 0.25 was allowed and predicting no change gives 0.44. That supports a large change's direction, and not its size. The other quantities are unchecked. No measured shift was compared for Ba. Measured with Sc alone, in other stacks: −0.05 V for a whole film of its oxide, with fixed charge taken out (Adachi et al., ECS Transactions 11(4), 157, 2007).", "limits": "There is no silicon channel, gate metal or fixed charge, and the layer was put at the interface by hand. The potentials have no explicit long-range electrostatics. PET-MAD's energies favour large dipoles more than r²SCAN's do, so it probably exaggerates differences between layers. The slab's free faces can set its gap. The melt's height is fixed by an assumed volume for each oxide, which the added thickness mostly repeats.", "note": "This is one small glass. Its step scatters from glass to glass by 0.6 to 1.2 V, depending on the layer, so only the mean of many is a prediction. A state's shares are as the DFT code divides it among the atoms, and another division would give other shares.", "zero_of_the_shifts": "The blank only adds HfO₂ to HfO₂, which should shift nothing, yet its vacuum step lies 0.26 ± 0.05 V from that of the stack with no layer, for an unknown cause. So the zero of these shifts is unsure by about that much, and those from the blank were mostly more negative than the measured ones.", "threshold_shift_of_all_cells_V": {"mean": -1.13, "standard_error": 0.088, "cells": 126, "mean_from_the_stack_with_no_layer": -0.873}, "r2SCAN": {"vacuum_step_hafnia_less_silica_eV": -0.551, "slab_gap_eV": 3.893, "highest_filled_state_shares": {"O": 0.93, "Si": 0.0, "Hf": 0.04, "Ba": 0.02, "Sc": 0.0}, "lowest_empty_state_shares": {"O": 0.57, "Si": 0.07, "Hf": 0.01, "Ba": 0.3, "Sc": 0.05}, "threshold_shift_V": -1.109, "largest_force_left_eV_per_angstrom": 0.088, "dopants": {"Ba": {"effective_coordination_number": 5.48, "oxygen_bond_angstrom": 2.719, "share_of_its_oxygens_on_Si": 0.54, "share_of_its_oxygens_on_Hf": 0.46}, "Sc": {"effective_coordination_number": 3.87, "oxygen_bond_angstrom": 2.004, "share_of_its_oxygens_on_Si": 0.29, "share_of_its_oxygens_on_Hf": 0.57}}, "Si_O_Si_bridges": 43, "oxygens_on_one_Si": 10, "O_O_bonds": 0}, "structure_from_the_learned_potentials": {"cell_angstrom": [10.5, 10.5, 30.0], "elements": "O O O O O O Si O O O O Si O Si O O O O O O Si Si O O O Si O O Si Si O O Si O O O Si Si O O O Si O Si O Si O O O O O Si Si Si O O Si Si O Si O Si O Si O O O Si O O O Si O Hf Hf O O Hf O Hf Hf O O Hf O O Hf O O O O O Hf Hf Hf O O O O O O Hf O Hf O O O Hf O Hf O Hf Hf Hf O O Hf O O O O O O Hf O O O O O O O O Hf O O O Hf Hf O O Hf Hf O O O O Ba O Ba O O Ba Sc Sc O O Ba Ba Ba O O", "tags": "01110010100100101010101110010100001011001011010001100111001001001101110112221122112222222111111122212222122211122111112121111222112112212122211111111111111111111", "positions_angstrom": [[5.513, 0.102, 5.806], [9.429, 0.729, 10.021], [0.171, 5.96, 12.519], [6.448, 7.119, 10.552], [1.048, 9.253, 6.57], [4.401, 6.578, 8.694], [4.318, 3.379, 9.949], [0.268, 1.223, 5.765], [7.749, 2.4, 11.286], [9.171, 1.807, 7.751], [7.974, 6.078, 5.637], [4.489, 1.699, 12.531], [6.774, 4.021, 6.615], [9.333, 6.546, 8.379], [8.338, 10.377, 12.178], [2.059, 8.61, 8.883], [9.995, 8.423, 11.816], [5.366, 3.629, 8.697], [9.574, 6.501, 10.026], [2.837, 3.448, 9.257], [5.264, 7.595, 9.63], [8.251, 4.642, 6.415], [4.563, 4.618, 10.989], [5.77, 8.677, 16.95], [4.653, 3.206, 13.209], [6.03, 10.327, 8.82], [4.247, 4.987, 6.652], [6.683, 0.156, 10.257], [10.263, 1.562, 8.904], [2.512, 8.403, 10.407], [8.074, 7.434, 7.824], [4.642, 2.486, 6.398], [9.298, 1.867, 6.131], [9.106, 3.44, 5.693], [0.422, 0.324, 12.778], [2.879, 0.58, 6.305], [8.036, 0.902, 10.916], [1.364, 4.818, 12.88], [4.71, 0.629, 8.279], [7.489, 8.835, 5.71], [5.472, 0.571, 13.03], [4.408, 0.924, 6.689], [1.616, 7.122, 10.825], [1.793, 0.564, 11.959], [7.22, 0.104, 7.767], [4.428, 4.757, 12.657], [5.75, 8.758, 8.583], [9.016, 5.047, 7.805], [2.831, 7.26, 6.749], [1.61, 1.53, 10.69], [2.194, 9.622, 11.38], [1.318, 0.357, 6.685], [1.547, 7.996, 7.476], [1.553, 3.069, 10.205], [0.826, 4.055, 14.158], [1.439, 3.992, 11.486], [7.268, 7.373, 6.39], [4.265, 6.544, 7.072], [7.184, 7.281, 18.446], [5.257, 3.793, 7.084], [1.049, 0.831, 8.222], [6.554, 7.219, 16.87], [5.643, 7.14, 6.43], [7.098, 10.354, 6.155], [4.502, 2.055, 10.876], [4.105, 8.203, 10.643], [0.276, 7.023, 7.758], [9.702, 9.721, 12.814], [5.643, 5.648, 13.158], [0.188, 3.08, 9.354], [8.124, 0.929, 5.493], [0.072, 7.024, 11.285], [1.898, 5.886, 16.314], [0.44, 1.851, 24.076], [0.441, 7.106, 24.075], [5.693, 3.004, 24.498], [9.247, 9.459, 17.16], [5.834, 3.408, 18.702], [9.194, 8.255, 24.499], [9.191, 9.691, 22.971], [0.418, 0.928, 20.411], [9.216, 10.024, 20.78], [2.186, 8.253, 24.501], [7.44, 7.107, 24.08], [7.44, 0.602, 22.49], [3.94, 0.601, 22.488], [2.191, 4.44, 22.978], [5.691, 8.255, 24.507], [9.191, 5.813, 24.448], [5.707, 4.691, 20.819], [3.952, 4.385, 18.884], [3.867, 7.285, 18.734], [5.609, 8.682, 19.159], [2.146, 8.628, 19.101], [7.473, 0.903, 20.354], [9.02, 7.242, 20.414], [7.444, 3.328, 22.683], [3.941, 5.853, 22.493], [0.444, 5.844, 22.495], [7.323, 9.882, 19.007], [0.442, 3.318, 22.686], [3.94, 7.104, 24.079], [5.688, 0.564, 24.445], [2.19, 9.689, 22.969], [3.936, 9.916, 18.895], [0.44, 8.568, 22.676], [2.193, 5.811, 24.449], [5.692, 4.444, 22.974], [2.384, 1.937, 20.239], [3.941, 0.665, 20.451], [5.345, 6.138, 16.624], [5.69, 9.692, 22.975], [9.194, 4.442, 22.977], [7.385, 6.007, 20.31], [5.663, 7.206, 20.538], [0.345, 2.175, 18.797], [2.072, 3.482, 18.964], [5.656, 9.944, 20.884], [2.189, 3.0, 24.506], [5.525, 1.895, 20.055], [3.941, 3.327, 22.689], [7.655, 2.077, 18.658], [2.18, 4.668, 20.821], [3.927, 5.902, 20.361], [2.25, 8.641, 17.018], [9.19, 0.561, 24.443], [3.942, 8.575, 22.69], [0.44, 0.594, 22.491], [9.176, 4.722, 20.731], [9.174, 2.026, 20.637], [7.44, 5.854, 22.495], [0.556, 10.036, 18.969], [9.262, 8.856, 19.042], [9.191, 3.003, 24.503], [5.689, 5.813, 24.447], [2.21, 9.931, 20.873], [7.441, 1.858, 24.072], [0.354, 6.126, 20.333], [7.44, 8.575, 22.688], [2.189, 0.559, 24.442], [3.94, 1.854, 24.074], [9.21, 3.448, 18.881], [2.164, 7.158, 20.545], [0.358, 7.522, 18.764], [5.772, 2.804, 16.899], [7.426, 4.671, 18.746], [0.931, 0.516, 16.583], [9.422, 9.295, 14.298], [6.842, 4.418, 15.281], [2.933, 1.214, 12.886], [7.675, 6.925, 15.774], [6.226, 8.631, 12.749], [0.865, 4.194, 16.164], [3.415, 6.983, 16.765], [9.489, 3.695, 16.837], [0.499, 4.779, 18.8], [7.182, 0.42, 16.541], [7.422, 4.729, 10.752], [10.195, 7.457, 15.895], [2.929, 5.326, 13.05], [2.092, 2.939, 17.032]]}, "structure_after_r2SCAN": {"cell_angstrom": [10.5, 10.5, 30.0], "elements": "O O O O O O Si O O O O Si O Si O O O O O O Si Si O O O Si O O Si Si O O Si O O O Si Si O O O Si O Si O Si O O O O O Si Si Si O O Si Si O Si O Si O Si O O O Si O O O Si O Hf Hf O O Hf O Hf Hf O O Hf O O Hf O O O O O Hf Hf Hf O O O O O O Hf O Hf O O O Hf O Hf O Hf Hf Hf O O Hf O O O O O O Hf O O O O O O O O Hf O O O Hf Hf O O Hf Hf O O O O Ba O Ba O O Ba Sc Sc O O Ba Ba Ba O O", "tags": "01110010100100101010101110010100001011001011010001100111001001001101110112221122112222222111111122212222122211122111112121111222112112212122211111111111111111111", "positions_angstrom": [[5.513, 0.102, 5.806], [9.428, 0.73, 10.019], [0.014, 6.06, 12.499], [6.439, 7.128, 10.558], [1.048, 9.253, 6.57], [4.401, 6.578, 8.694], [4.312, 3.414, 9.948], [0.268, 1.223, 5.765], [7.74, 2.454, 11.181], [9.171, 1.807, 7.751], [7.974, 6.078, 5.637], [4.462, 1.828, 12.589], [6.774, 4.021, 6.615], [9.333, 6.546, 8.379], [8.306, 10.471, 12.191], [2.059, 8.61, 8.883], [9.94, 8.534, 11.676], [5.366, 3.629, 8.697], [9.558, 6.53, 10.013], [2.837, 3.448, 9.257], [5.256, 7.599, 9.634], [8.251, 4.642, 6.415], [4.435, 4.692, 10.956], [4.734, 8.992, 16.616], [4.517, 3.363, 13.214], [6.03, 10.327, 8.82], [4.247, 4.987, 6.652], [6.669, 0.173, 10.256], [10.263, 1.562, 8.904], [2.506, 8.452, 10.412], [8.074, 7.434, 7.824], [4.642, 2.486, 6.398], [9.298, 1.867, 6.131], [9.106, 3.44, 5.693], [0.412, 0.374, 12.742], [2.879, 0.58, 6.305], [8.019, 0.939, 10.886], [1.167, 4.859, 12.786], [4.71, 0.629, 8.279], [7.489, 8.835, 5.71], [5.477, 0.813, 13.249], [4.408, 0.924, 6.689], [1.594, 7.201, 10.885], [1.791, 0.639, 11.949], [7.22, 0.104, 7.767], [4.234, 4.879, 12.599], [5.75, 8.758, 8.583], [9.016, 5.047, 7.805], [2.831, 7.26, 6.749], [1.575, 1.653, 10.733], [2.222, 9.723, 11.327], [1.318, 0.357, 6.685], [1.547, 7.996, 7.476], [1.513, 3.154, 10.154], [0.498, 3.918, 13.865], [1.316, 4.218, 11.305], [7.268, 7.373, 6.39], [4.265, 6.544, 7.072], [6.298, 7.578, 18.004], [5.257, 3.793, 7.084], [1.049, 0.831, 8.222], [5.614, 7.61, 16.455], [5.643, 7.14, 6.43], [7.098, 10.354, 6.155], [4.533, 2.126, 10.928], [4.094, 8.218, 10.639], [0.276, 7.023, 7.758], [9.687, 9.781, 12.73], [5.425, 5.818, 13.065], [0.179, 3.095, 9.272], [8.124, 0.929, 5.493], [0.027, 7.105, 11.253], [1.052, 5.98, 15.944], [-0.55, 2.04, 23.726], [-0.549, 7.295, 23.724], [4.703, 3.193, 24.147], [8.243, 9.683, 16.806], [4.852, 3.631, 18.449], [8.204, 8.445, 24.149], [8.202, 9.88, 22.62], [-0.561, 1.109, 20.058], [8.224, 10.233, 20.418], [1.196, 8.443, 24.15], [6.45, 7.296, 23.729], [6.45, 0.791, 22.139], [2.95, 0.791, 22.137], [1.201, 4.629, 22.627], [4.701, 8.444, 24.156], [8.201, 6.002, 24.097], [4.747, 4.877, 20.458], [2.969, 4.614, 18.561], [2.91, 7.485, 18.407], [4.625, 8.909, 18.807], [1.162, 8.818, 18.763], [6.498, 1.121, 20.023], [8.025, 7.447, 20.077], [6.454, 3.517, 22.332], [2.951, 6.042, 22.142], [-0.546, 6.034, 22.144], [6.319, 10.135, 18.661], [-0.548, 3.508, 22.335], [2.95, 7.293, 23.728], [4.698, 0.753, 24.094], [1.2, 9.878, 22.619], [2.94, 10.117, 18.543], [-0.549, 8.758, 22.326], [1.203, 6.001, 24.098], [4.702, 4.634, 22.623], [1.396, 2.12, 19.93], [2.95, 0.852, 20.111], [4.484, 6.452, 16.236], [4.7, 9.881, 22.625], [8.204, 4.631, 22.626], [6.422, 6.22, 19.958], [4.727, 7.395, 20.145], [-0.636, 2.4, 18.481], [1.099, 3.67, 18.68], [4.65, 10.117, 20.534], [1.199, 3.19, 24.155], [4.539, 2.078, 19.738], [2.951, 3.516, 22.338], [6.678, 2.336, 18.341], [1.201, 4.867, 20.492], [2.95, 6.107, 20.016], [1.278, 8.744, 16.692], [8.2, 0.75, 24.093], [2.952, 8.764, 22.34], [-0.55, 0.784, 22.141], [8.198, 4.911, 20.369], [8.199, 2.234, 20.304], [6.45, 6.043, 22.145], [-0.415, 10.234, 18.601], [8.235, 9.085, 18.669], [8.201, 3.192, 24.152], [4.699, 6.002, 24.097], [1.225, 10.112, 20.523], [6.451, 2.047, 23.722], [-0.629, 6.333, 19.998], [6.45, 8.765, 22.338], [1.199, 0.748, 24.091], [2.95, 2.043, 23.723], [8.263, 3.66, 18.572], [1.184, 7.349, 20.194], [-0.646, 7.729, 18.441], [4.745, 3.055, 16.641], [6.456, 4.919, 18.348], [0.0, 0.551, 16.146], [9.486, 9.297, 14.204], [6.199, 4.633, 15.338], [2.933, 1.258, 12.888], [6.69, 7.506, 15.269], [6.11, 8.628, 12.849], [0.094, 4.257, 15.811], [2.517, 7.144, 16.438], [8.611, 3.962, 16.452], [-0.453, 4.996, 18.469], [6.07, 0.75, 16.182], [7.413, 4.84, 11.088], [9.339, 7.456, 15.845], [2.721, 5.362, 13.047], [1.223, 3.05, 16.788]]}, "run_times": ["melt and quench of 2 cells with the learned potential PET-MAD, 64 runs (161 atoms): 2,143 to 4,355 s each on 4 vCPUs (AMD EPYC, Intel Xeon).", "r²SCAN relaxation, 127 runs (161 atoms): 105 to 1,159 s each on 16 vCPUs (AMD EPYC, Intel Xeon).", "HSE06 single point, 4 runs (161 atoms): 403 to 1,160 s each on 16 vCPUs (AMD EPYC, Intel Xeon)."]}